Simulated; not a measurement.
{"formula": "InSb", "space_group": "F-43m", "property": "the band gap in LAK, TASK, mTASK or HLE17, semilocal stand-ins for a hybrid", "method": {"name": "a meta-GGA made for gaps, starting from the crystal as relaxed in r²SCAN+rVV10", "program": "VASP 6.6.1", "settings": {"functional": "TASK"}, "run_in": "TASK", "in_general": "Each meta-GGA is self-consistent on the ground state's structure and magnetic order, without spin–orbit coupling. In our tests against measured gaps, mean errors for s–p semiconductors and wide-gap insulators were: TASK +0.1 and −0.5 eV, mTASK +0.4 and +0.5, LAK −0.2 and −2.4, HLE17 −0.3 and −1.7, and r²SCAN −0.6 and −2.5. All were low for oxides with empty d shells, and TASK averaged −0.7 in oxides and fluorides. VASP gives the levels, and our own scripts find the band edges. Any check in GPAW calls Libxc through a wrapper of our own for LAK and HLE17, and makes some of its PAW files afresh."}, "structure": {"cell": {"a": 6.522}, "sites": [["In", "4a", 0, 0, 0], ["Sb", "4c", 0.25, 0.25, 0.25]], "relaxed_in": "r²SCAN+rVV10", "starting_structure": "a measured one from the Crystallography Open Database"}, "values": {"band_gap_in_TASK_in_eV": 0.42, "excess_of_the_least_direct_gap_over_the_band_gap_in_TASK_in_eV": 0}, "notes_on_the_results": {"notes": ["Band gap in TASK, by VASP, on the structure that r²SCAN+rVV10 gave: 0.42 eV, direct, at Γ.", "Band gap in r²SCAN+rVV10 itself, by our DFT code in the ground state: 0.11 eV, direct, at Γ."]}, "run_times": {"this_calculation": ["VASP, TASK ground state and band-edge search (2 atoms, 7×7×7 k-mesh): 31 s on 16 vCPUs (Intel Xeon)."]}}